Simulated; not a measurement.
{"formula": "Zn2TiO4", "space_group": "Fd-3m", "property": "Seebeck coefficient against doping and temperature", "of": {"carriers": "holes"}, "method": {"name": "Boltzmann equation at a constant relaxation time, on HSE06's bands with spin–orbit coupling, as our own script fitted them to its levels and r²SCAN's", "program": "The DFT code and BoltzTraP2 26.3.1", "known_error": "In our only tests with gaps over 1 eV in r²SCAN, on three oxides and TiCoSb, whose gaps reach 2.2 eV, it fell short of all 14 measured coefficients, typically by a third."}, "notes": ["BoltzTraP2 interpolated the bands from 74 k-points that symmetry leaves distinct, and misses further points near the edges by about 2 meV.", "Each mass is that of one parabolic band with as many holes and the same conductivity or Seebeck coefficient.", "While one sign of carrier conducts, the coefficient depends on how the relaxation time changes with energy, and not on its length. The second set of values has scattering in proportion to the density of states, which in doped crystals missed measurements by more, nearly always falling short, and sometimes had the wrong sign.", "Doping only moves the Fermi level in the static crystal's bands, which is crude at 10²¹ per cm³. Phonon drag and polarons are left out, and whether the crystal can be so doped or so heated isn't calculated.", "The remaining notes are on the crystal's structure and ground state.", "In a wide-gap oxide of Ti, V, Nb, Ta, Mo or W, the gap in r²SCAN is typically 0 to 15% below the measured edge of absorption, by our tests."], "caution": "Some of these results are doubtful; see the notes after them.", "values": {"net_doping_per_cm3": [1e+18, 1e+19, 1e+20, 1e+21], "seebeck_coefficient_microvolt_per_K": {"300 K": [642, 444, 252, 98], "600 K": [759, 561, 365, 191], "900 K": [828, 630, 433, 245]}, "seebeck_coefficient_with_scattering_by_density_of_states_microvolt_per_K": {"300 K": [583, 385, 197, 42], "600 K": [676, 477, 281, 101], "900 K": [739, 541, 344, 156]}, "conductivity_over_relaxation_time_1e18_per_ohm_m_s": {"300 K": [0.017, 0.17, 1.7, 15], "600 K": [0.014, 0.14, 1.4, 13], "900 K": [0.012, 0.12, 1.2, 11]}, "fermi_level_below_the_valence_band_top_eV": {"300 K": [-0.13, -0.07, 0.0, 0.1], "600 K": [-0.32, -0.2, -0.08, 0.06], "900 K": [-0.55, -0.37, -0.19, 0.0]}, "conductivity_mass_in_electron_masses": {"300 K": [1.6, 1.6, 1.7, 1.9], "600 K": [2.0, 2.0, 2.0, 2.2], "900 K": [2.4, 2.4, 2.4, 2.6]}, "seebeck_mass_in_electron_masses": {"300 K": [3.2, 3.2, 3.2, 3.5], "600 K": [3.9, 3.9, 4.0, 4.4], "900 K": [4.5, 4.5, 4.5, 4.7]}, "highest_power_factor_over_relaxation_time_1e10_W_per_m_K2_s": {"300 K": 15, "600 K": 47, "900 K": 66}, "doping_at_that_power_factor_per_cm3": {"300 K": 6e+20, "600 K": 1e+21, "900 K": 1e+21}, "seebeck_coefficient_at_that_power_factor_microvolt_per_K": {"300 K": 128, "600 K": 191, "900 K": 245}, "gap_of_these_bands_eV": 5.15}, "structure": {"origin_choice": 2, "cell": {"a": 8.436}, "sites": [["Zn", "16c", 0, 0, 0], ["Ti", "8b", 0.375, 0.375, 0.375], ["O", "32e", 0.2491, 0.2491, 0.2491]], "relaxed_in": "r²SCAN", "starting_structure": "a calculated one from the Open Quantum Materials Database"}, "ground_state": {"method": "r²SCAN", "program": "dft", "energy_above_hull_meV_per_atom": 52, "magnetic_order": "none"}, "notes_on_the_results": {"notes": ["The bands are r²SCAN's, corrected by a fit to HSE06's own levels at 46 k-points. Near the edges the fit misses a point that is left out of it by about 11 meV, on average.", "The bands have a gap of 5.15 eV, against a gap of 3.81 eV in r²SCAN with spin–orbit coupling.", "Within 0.3 eV of their top, the valence bands have maxima at Γ (one valley, shared by 3 bands) and at L (4 valleys, 0.21 eV lower). Near the conduction band's bottom the fit misses one of HSE06's own levels by 44 meV. Valleys with a barrier of under 15 meV between them count as one.", "The highest power factor is sought among the dopings of 10¹⁷ to 10²¹ per cm³ that give the coefficient the carriers' own sign, and leave the Fermi level within 0.5 eV of the gap. At 600 and 900 K it is still rising at one of those limits.", "The remaining notes are on the crystal's structure and ground state.", "Another structure of this formula, a measured one (COD 1544334) in space group P4_322, lies 39 meV per atom below the crystal."]}, "run_times": {"this_property": ["r²SCAN+SOC single point with band energies, 2 runs (14 atoms, 4×4×4 k-mesh): 11 s (bands at 20 k-points) and 17 s (bands at 95 k-points) on 16 vCPUs.", "r²SCAN+SOC single point with band energies, 2 runs (14 atoms, 4×4×4 k-mesh): 8 s (bands at 2 k-points) and 10 s (bands at 4 k-points) on 4 vCPUs (AMD EPYC).", "Gaussian-process model of a hybrid's correction to the bands, 4 runs: 1 to 2 s each on 4 vCPUs (AMD EPYC), summing to 6 s.", "HSE06+SOC single point with band energies, 3 runs (14 atoms, 3×3×3 k-mesh, light settings): from 99 s (bands at 12 k-points) to 2.4 min (bands at 18 k-points) on 16 vCPUs (Intel Xeon), summing to 6.4 min.", "BoltzTraP2, band interpolation and Boltzmann transport (14 atoms, 15 bands, 74 irreducible k-points): 8 s on 4 vCPUs (AMD EPYC).", "BoltzTraP2, band interpolation and search for valleys (14 atoms, 15 bands, 74 irreducible k-points): 3 s on 4 vCPUs (AMD EPYC).", "Together these used 1.9 vCPU-hours."]}}